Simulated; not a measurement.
{"formula": "ZrBi4", "space_group": "I-42m", "property": "orbital make-up of the electronic states", "method": {"name": "r²SCAN+rVV10, with Löwdin's projections of the states", "program": "our DFT code", "known_error": "In our tests on 61 crystals, our DFT code and VASP agreed within 0.05 eV on a centre and 1 point on a share nine times in ten, but another choice of orbitals often changes a share by 10 to 60% of itself, and typically moves a centre by 0.1 eV, or by 0.3 for an early metal's d and 0.7 for a metal's p."}, "notes": ["Our DFT code projects the states on free atoms' orbitals, made orthogonal by Löwdin's method, and our own script averages over energy, so counts and shares are approximate.", "A shell's centre is the mean energy of the middle 80% of its filled states, over all its element's atoms, and its marks are the means around their 10% and 90% points. Its count includes its share of the bonds, so a formally empty shell has one too.", "Energies are from the Fermi level, and states are counted down to −17 eV. A shell may have gaps between its marks, so its centre is a mean and needn't be a level. Weight in a distant band can pull a mark far out, and the centre too.", "Densities of states are of both spins, and are converged to about 5%, except beside narrow peaks and in dips. Those at the Fermi level are averaged over about 0.1 eV, so beside a steep edge they take in its tail.", "The rest of the states lies in shells that aren't named, such as most elements' outer s, or in no orbital, as between the atoms. Most metals' empty p shells aren't projected on, so their neighbours' counts and shares take in part of that weight.", "These states are calculated without spin–orbit coupling, which would split Bi 6p."], "structure": {"cell": {"a": 6.516, "c": 7.089}, "sites": [["Zr", "2a", 0, 0, 0], ["Bi", "8i", 0.1912, 0.1912, 0.3555]], "relaxed_in": "r²SCAN+rVV10", "starting_structure": "a calculated one from the Alexandria database"}, "values": {"filled_shells": {"Zr 4d": {"electrons_per_atom": 3.1, "centre_eV": -1.93, "lower_mark_eV": -6.7, "upper_mark_eV": -0.4}, "Bi 6s": {"electrons_per_atom": 1.8, "centre_eV": -10.8, "lower_mark_eV": -12.6, "upper_mark_eV": -7.6}, "Bi 6p": {"electrons_per_atom": 3.2, "centre_eV": -2.54, "lower_mark_eV": -5.9, "upper_mark_eV": -0.7}}, "states_at_the_fermi_level_per_eV_per_atom": 0.53, "mean_states_per_eV_per_atom_in_ranges_from_the_fermi_level": {"−1.5 to 0 eV": 0.71, "−0.3 to 0 eV": 0.47, "0 to 0.3 eV": 0.55, "0 to 1.5 eV": 0.53}, "shares_at_the_fermi_level_percent": {"Bi 6p": 66, "Zr 4d": 28, "Bi 6s": 2, "the rest": 4}, "states_at_the_fermi_level_per_eV_per_atom_of_its_element": {"Zr 4d": 0.74, "Bi 6s": 0.016, "Bi 6p": 0.44}}, "ground_state": {"method": "r²SCAN+rVV10", "program": "our DFT code", "energy_above_hull_meV_per_atom": 116, "magnetic_order": "none"}, "notes_on_the_results": {"notes": ["Within 1.5 eV of the Fermi level the density of states, per eV and atom and averaged over about 0.1 eV, is highest (0.97) at −1.10 eV. It stays above half of that from −2.78 to −0.28 eV, which reaches beyond those 1.5 eV. Within 1.5 eV of the Fermi level it is lowest (0.27) at +0.55 eV."]}, "run_times": {"this_property": ["Our DFT code, r²SCAN+rVV10 single point with density of states (5 atoms, 8×8×8 k-mesh, 14×14×14 k-mesh for the density of states): 22 s on 16 vCPUs (Intel Xeon)."]}}